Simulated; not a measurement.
{"formula": "Li3CeBi2", "space_group": "P-3m1", "property": "dielectric response", "method": {"name": "r²SCAN finite displacements for the vibrations and the Born charges, by forces and Berry phases, and HSE06 perturbation theory for the electronic permittivity, at 0 K, in its magnetic order and averaged over that order's domains", "program": "dft", "known_error": "In our tests of this method on magnetic insulators in which HSE06 gave a value, most of them with a U, the electronic permittivity was typically 5% from the measured one (12 crystals, whose mean errors reached 10%), and the static one typically 7% (15, many measured at room temperature, whose mean errors reached 21%)."}, "notes": ["Perturbation theory here doesn't take r²SCAN with spin, so the electronic permittivity is HSE06's, on the same structure.", "The indices and the reflectance, at normal incidence, hold well below the gap and above the vibrations, and the polarisability is by Clausius and Mossotti's relation. A single permittivity is a mean over directions, and the single index and the reflectance follow from the mean electronic permittivity. The principal indices are listed lowest first, and the birefringence is their spread.", "Tensors have x along a and y in the plane of a and b, and a Born tensor is that of the atom at its site's listed position, with a row for each direction of the field. An element's sites are numbered in the structure's order.", "The listed frequencies are harmonic, at Γ and transverse, with each degenerate set given once. Stability away from Γ wasn't calculated.", "The remaining notes are on the crystal's structure and ground state.", "r²SCAN leaves the 4f electron of trivalent Ce at the Fermi level, which can make an insulator a metal. A partly filled 4f shell has several states in r²SCAN, and a calculation can end in one that is up to 0.1 eV per atom above the lowest.", "The ground state's two gaps alone don't show whether spin–orbit coupling has inverted the bands.", "In our tests on intermetallic compounds and pnictides of trivalent Ce, HSE06 narrowed the gap in over a third, and widened it in most others. So the gap in r²SCAN can be too wide as well as too narrow.", "With spin–orbit coupling a gap in r²SCAN is usually too narrow, unless the bands are inverted, so it needn't be nearer the real one than the gap without.", "r²SCAN can choose the wrong magnetic order, or give one to a crystal that really has none."], "caution": "Some of these results are doubtful; see the notes after them.", "structure": {"cell": {"a": 4.716, "c": 7.541}, "sites": [["Li", "1a", 0, 0, 0], ["Li", "2d", "1/3", "2/3", 0.1429], ["Ce", "1b", 0, 0, 0.5], ["Bi", "2d", "1/3", "2/3", 0.754]], "relaxed_in": "r²SCAN", "starting_structure": "a measured one from the Crystallography Open Database"}, "values": {"static_permittivity": 26.3, "electronic_permittivity": 14.2, "ionic_permittivity": 12.1, "refractive_index": 3.77, "principal_refractive_indices": [3.767, 3.767, 3.786], "birefringence": 0.019, "reflectance_below_the_gap": 0.338, "electronic_polarisability_Å3_per_formula_unit": 28.3, "static_permittivity_tensor": [[25.4, 0, 0], [0, 25.4, 0], [0, 0, 28.2]], "electronic_permittivity_tensor": [[14.2, 0, 0], [0, 14.2, 0], [0, 0, 14.3]], "born_charges_e": [{"site": "Li1", "mean": 1.59, "tensor": [[1.5, 0, 0], [0, 1.5, 0], [0, 0, 1.77]]}, {"site": "Li2", "mean": 0.82, "tensor": [[0.69, 0, 0], [0, 0.69, 0], [0, 0, 1.08]]}, {"site": "Ce", "mean": 3.59, "tensor": [[4.02, 0, 0], [0, 4.02, 0], [0, 0, 2.74]]}, {"site": "Bi", "mean": -3.41, "tensor": [[-3.45, 0, 0], [0, -3.45, 0], [0, 0, -3.33]]}], "infrared_active_frequencies_cm-1": [93, 102, 183, 224, 279, 352], "permittivity_that_each_adds": [3.91, 3.64, 3.52, 0.3, 0.69, 0.04], "other_optical_frequencies_cm-1": [64, 86, 262, 335], "highest_polar_longitudinal_frequency_cm-1": 353}, "ground_state": {"method": "r²SCAN", "program": "dft", "energy_above_hull_meV_per_atom": 0, "magnetic_order": "antiferromagnetic"}, "notes_on_the_results": {"notes": ["Of the 12.1 that the ions add to the mean permittivity, 3.91 comes from the vibration at 93 cm⁻¹ (kinetic energy 76% Ce and 23% Bi), 3.64 from that at 102 cm⁻¹ (65% Ce and 27% Bi) and 3.52 from that at 183 cm⁻¹ (96% Li). The polar vibrations' mean frequency, weighted by what each adds and taken over inverse squares, is 114 cm⁻¹.", "The lowest optical vibration's kinetic energy is 98% Bi, and the highest one's 99% Li.", "Spin–orbit coupling more than halves the gap in r²SCAN, so these values, which leave it out, may be far off.", "Where the gap without exact exchange is narrow or closed, as it is here, HSE06's electronic permittivity can be far off.", "The structure's symmetry forbids piezoelectricity.", "A comparison in PBEsol, with a U of 4 eV on Ce, on the crystal relaxed again, gave no result. In PBEsol+U the crystal has no gap, so it screens a steady field completely. That relaxation, and any run in PBEsol with phonons or Berry phases, count in this record's times, but not in its values."]}, "run_times": {"this_property": ["r²SCAN finite-difference Γ-point phonons with their ground state (12 atoms, 144 k-points, spin-polarised): 19 min on 16 vCPUs (AMD EPYC).", "r²SCAN single point with Berry-phase polarisation, 13 runs (12 atoms, 200 k-points, spin-polarised): 67 s to 3.6 min each on 16 vCPUs (AMD EPYC), summing to 32 min.", "HSE06 single point (12 atoms, 32 k-points, spin-polarised): 6.5 min on 16 vCPUs (AMD EPYC).", "HSE06 DFPT permittivity and Born charges with their ground state (12 atoms, 32 k-points, 600-point non-uniform k-mesh for the field's response in a reduced basis, 12-point k-mesh for the exact exchange in that response, spin-polarised): 1.8 h on 32 vCPUs (Intel Xeon).", "PBEsol+U single point, 4 runs (12 atoms, spin-polarised): from 9 s (24 k-points, light settings) to 2.2 min (36 k-points) on 4 vCPUs (AMD EPYC), summing to 3.2 min.", "PBEsol+U single point (12 atoms, 320 k-points, spin-polarised): 29 s on 16 vCPUs (AMD EPYC).", "PBEsol+U search for the lowest filling of the orbitals, 2 runs (12 atoms, 12 k-points, spin-polarised, light settings): 20 s to 2.4 min each on 4 vCPUs (AMD EPYC).", "PBEsol+U relaxation (12 atoms, 144 k-points, spin-polarised, 6 steps): 65 s on 16 vCPUs (AMD EPYC).", "PBEsol+U single point with band energies, 2 runs (12 atoms, 320 k-points, spin-polarised): 45 s (bands at 224 k-points) and 51 s (bands at 26 k-points) on 16 vCPUs (AMD EPYC).", "Together these used 73 vCPU-hours."]}}